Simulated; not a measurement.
{"formula": "La2NiRuO6", "space_group": "P2_1/c", "property": "infrared spectrum", "method": {"name": "PBEsol+U (U = 6.2 eV on Ni and 3.5 eV on Ru), from the harmonic vibrations at Γ and the Born charges", "program": "dft", "known_error": "In our tests of r²SCAN on 200 measured infrared and Raman lines of 41 crystals, half of the frequencies were within 1.6% and nine in ten within 7%, soft ones worst, but no intensity was compared with a measurement; none of those tests was on a magnet or was in PBEsol+U."}, "notes": ["By symmetry, the optical modes are 12Ag + 12Bg, seen in Raman spectra alone; and 17Au + 16Bu, seen in infrared spectra alone.", "Only a few kinds of bond are examined in naming a mode's motion, so it may also stretch others.", "The lines are at their harmonic, transverse frequencies. Stability away from Γ wasn't calculated. Intensities are areas, averaged over directions and for a mole of the formula as it's written. A relative one has the largest as 100, and is null where symmetry forbids the line. Brackets give the direction of the field that is absorbed. Only the main shares of the kinetic energy are given.", "The remaining notes are on the crystal's structure and ground state.", "r²SCAN+U can choose the wrong magnetic order, or give one to a crystal that really has none."], "caution": "Some of these results are doubtful; see the notes after them.", "structure": {"cell": {"a": 5.594, "b": 5.587, "c": 9.653, "beta": 125.23}, "sites": [["La", "4e", 0.2595, 0.0514, 0.7511], ["Ni", "2a", 0, 0, 0], ["Ru", "2d", 0.5, 0, 0.5], ["O", "4e", 0.1688, 0.0083, 0.2534], ["O", "4e", 0.2498, 0.6993, 0.0412], ["O", "4e", 0.3441, 0.2113, 0.0482]], "relaxed_in": "r²SCAN+U (U = 2.4 eV on Ni)", "starting_structure": "a measured one from the Crystallography Open Database"}, "values": {"infrared_active_lines": 33, "strongest_line_cm-1": 390, "its_intensity_km_per_mol": 1424, "total_intensity_km_per_mol": 9506, "highest_polar_longitudinal_frequency_cm-1": 653, "lines": [{"frequency_cm-1": 83, "symmetry": "Au (∥ b)", "relative_intensity": 0, "raman_active": false, "kinetic_energy": "La 86%"}, {"frequency_cm-1": 88, "symmetry": "Bg", "relative_intensity": null, "raman_active": true, "kinetic_energy": "La 95%"}, {"frequency_cm-1": 92, "symmetry": "Ag", "relative_intensity": null, "raman_active": true, "kinetic_energy": "La 93%"}, {"frequency_cm-1": 116, "symmetry": "Au (∥ b)", "relative_intensity": 4, "raman_active": false, "kinetic_energy": "La 72%, Ru 17%"}, {"frequency_cm-1": 124, "symmetry": "Bu (⊥ b)", "relative_intensity": 0, "raman_active": false, "kinetic_energy": "La 80%"}, {"frequency_cm-1": 128, "symmetry": "Bg", "relative_intensity": null, "raman_active": true, "kinetic_energy": "La 82%, O 18%"}, {"frequency_cm-1": 130, "symmetry": "Ag", "relative_intensity": null, "raman_active": true, "kinetic_energy": "La 86%"}, {"frequency_cm-1": 134, "symmetry": "Ag", "relative_intensity": null, "raman_active": true, "kinetic_energy": "La 96%"}, {"frequency_cm-1": 148, "symmetry": "Bu (⊥ b)", "relative_intensity": 25, "raman_active": false, "kinetic_energy": "La 36%, Ru 28%, O 26%"}, {"frequency_cm-1": 149, "symmetry": "Bg", "relative_intensity": null, "raman_active": true, "kinetic_energy": "La 94%"}, {"frequency_cm-1": 151, "symmetry": "Au (∥ b)", "relative_intensity": 1, "raman_active": false, "kinetic_energy": "Ni 38%, Ru 27%, O 20%"}, {"frequency_cm-1": 154, "symmetry": "Bu (⊥ b)", "relative_intensity": 11, "raman_active": false, "kinetic_energy": "Ru 34%, Ni 28%, La 22%"}, {"frequency_cm-1": 158, "symmetry": "Au (∥ b)", "relative_intensity": 17, "raman_active": false, "kinetic_energy": "La 43%, Ni 24%, Ru 23%"}, {"frequency_cm-1": 158, "symmetry": "Bu (⊥ b)", "relative_intensity": 17, "raman_active": false, "kinetic_energy": "La 33%, Ni 27%, Ru 23%"}, {"frequency_cm-1": 182, "symmetry": "Au (∥ b)", "relative_intensity": 1, "raman_active": false, "kinetic_energy": "Ru 52%, Ni 29%, O 16%"}, {"frequency_cm-1": 188, "symmetry": "Bg", "relative_intensity": null, "raman_active": true, "kinetic_energy": "O 89%"}, {"frequency_cm-1": 194, "symmetry": "Ag", "relative_intensity": null, "raman_active": true, "kinetic_energy": "O 84%, La 16%"}, {"frequency_cm-1": 206, "symmetry": "Bg", "relative_intensity": null, "raman_active": true, "kinetic_energy": "O 95%"}, {"frequency_cm-1": 213, "symmetry": "Ag", "relative_intensity": null, "raman_active": true, "kinetic_energy": "O 96%"}, {"frequency_cm-1": 225, "symmetry": "Au (∥ b)", "relative_intensity": 5, "raman_active": false, "kinetic_energy": "Ni 54%, Ru 26%, O 19%"}, {"frequency_cm-1": 234, "symmetry": "Bu (⊥ b)", "relative_intensity": 19, "raman_active": false, "kinetic_energy": "Ni 51%, Ru 22%, O 17%"}, {"frequency_cm-1": 241, "symmetry": "Bu (⊥ b)", "relative_intensity": 10, "raman_active": false, "kinetic_energy": "Ni 62%, O 18%"}, {"frequency_cm-1": 243, "symmetry": "Au (∥ b)", "relative_intensity": 22, "raman_active": false, "kinetic_energy": "Ni 55%, O 29%"}, {"frequency_cm-1": 246, "symmetry": "Au (∥ b)", "relative_intensity": 3, "raman_active": false, "kinetic_energy": "Ni 58%, O 21%"}, {"frequency_cm-1": 253, "symmetry": "Bu (⊥ b)", "relative_intensity": 26, "raman_active": false, "kinetic_energy": "Ni 65%, O 28%"}, {"frequency_cm-1": 265, "symmetry": "Ag", "relative_intensity": null, "raman_active": true, "kinetic_energy": "O 100%"}, {"frequency_cm-1": 282, "symmetry": "Au (∥ b)", "relative_intensity": 1, "raman_active": false, "kinetic_energy": "O 89%"}, {"frequency_cm-1": 293, "symmetry": "Au (∥ b)", "relative_intensity": 2, "raman_active": false, "kinetic_energy": "O 71%, Ru 16%"}, {"frequency_cm-1": 299, "symmetry": "Bu (⊥ b)", "relative_intensity": 7, "raman_active": false, "kinetic_energy": "O 71%, Ru 22%"}, {"frequency_cm-1": 302, "symmetry": "Bg", "relative_intensity": null, "raman_active": true, "kinetic_energy": "O 97%"}, {"frequency_cm-1": 303, "symmetry": "Bu (⊥ b)", "relative_intensity": 6, "raman_active": false, "kinetic_energy": "O 77%, Ru 18%"}, {"frequency_cm-1": 312, "symmetry": "Bg", "relative_intensity": null, "raman_active": true, "kinetic_energy": "O 96%"}, {"frequency_cm-1": 322, "symmetry": "Ag", "relative_intensity": null, "raman_active": true, "kinetic_energy": "O 99%"}, {"frequency_cm-1": 323, "symmetry": "Bu (⊥ b)", "relative_intensity": 10, "raman_active": false, "kinetic_energy": "O 71%, Ru 16%"}, {"frequency_cm-1": 325, "symmetry": "Au (∥ b)", "relative_intensity": 55, "raman_active": false, "kinetic_energy": "O 68%, Ru 29%"}, {"frequency_cm-1": 331, "symmetry": "Ag", "relative_intensity": null, "raman_active": true, "kinetic_energy": "O 98%"}, {"frequency_cm-1": 367, "symmetry": "Au (∥ b)", "relative_intensity": 0, "raman_active": false, "kinetic_energy": "O 88%"}, {"frequency_cm-1": 376, "symmetry": "Bg", "relative_intensity": null, "raman_active": true, "kinetic_energy": "O 98%"}, {"frequency_cm-1": 381, "symmetry": "Bu (⊥ b)", "relative_intensity": 63, "raman_active": false, "kinetic_energy": "O 78%, Ru 17%"}, {"frequency_cm-1": 387, "symmetry": "Ag", "relative_intensity": null, "raman_active": true, "kinetic_energy": "O 100%"}, {"frequency_cm-1": 390, "symmetry": "Bu (⊥ b)", "relative_intensity": 100, "raman_active": false, "kinetic_energy": "O 78%, Ru 17%"}, {"frequency_cm-1": 400, "symmetry": "Au (∥ b)", "relative_intensity": 3, "raman_active": false, "kinetic_energy": "O 86%"}, {"frequency_cm-1": 412, "symmetry": "Ag", "relative_intensity": null, "raman_active": true, "kinetic_energy": "O 99%", "motion": "stretches Ni–O and Ru–O"}, {"frequency_cm-1": 423, "symmetry": "Ag", "relative_intensity": null, "raman_active": true, "kinetic_energy": "O 100%"}, {"frequency_cm-1": 432, "symmetry": "Bg", "relative_intensity": null, "raman_active": true, "kinetic_energy": "O 99%", "motion": "stretches Ni–O and Ru–O"}, {"frequency_cm-1": 435, "symmetry": "Bu (⊥ b)", "relative_intensity": 0, "raman_active": false, "kinetic_energy": "O 98%"}, {"frequency_cm-1": 448, "symmetry": "Au (∥ b)", "relative_intensity": 11, "raman_active": false, "kinetic_energy": "O 91%", "motion": "stretches Ni–O"}, {"frequency_cm-1": 467, "symmetry": "Bg", "relative_intensity": null, "raman_active": true, "kinetic_energy": "O 100%"}, {"frequency_cm-1": 517, "symmetry": "Bu (⊥ b)", "relative_intensity": 1, "raman_active": false, "kinetic_energy": "O 86%", "motion": "stretches Ru–O and Ni–O"}, {"frequency_cm-1": 520, "symmetry": "Au (∥ b)", "relative_intensity": 83, "raman_active": false, "kinetic_energy": "O 87%", "motion": "stretches Ru–O and Ni–O"}, {"frequency_cm-1": 537, "symmetry": "Au (∥ b)", "relative_intensity": 5, "raman_active": false, "kinetic_energy": "O 87%", "motion": "stretches Ru–O"}, {"frequency_cm-1": 540, "symmetry": "Bu (⊥ b)", "relative_intensity": 68, "raman_active": false, "kinetic_energy": "O 89%", "motion": "stretches Ru–O and Ni–O"}, {"frequency_cm-1": 545, "symmetry": "Bu (⊥ b)", "relative_intensity": 84, "raman_active": false, "kinetic_energy": "O 88%", "motion": "stretches Ru–O and Ni–O"}, {"frequency_cm-1": 566, "symmetry": "Au (∥ b)", "relative_intensity": 3, "raman_active": false, "kinetic_energy": "O 84%, Ru 16%", "motion": "stretches Ru–O"}, {"frequency_cm-1": 586, "symmetry": "Bg", "relative_intensity": null, "raman_active": true, "kinetic_energy": "O 98%", "motion": "stretches Ni–O and Ru–O"}, {"frequency_cm-1": 646, "symmetry": "Bg", "relative_intensity": null, "raman_active": true, "kinetic_energy": "O 100%", "motion": "stretches Ru–O and Ni–O"}, {"frequency_cm-1": 669, "symmetry": "Ag", "relative_intensity": null, "raman_active": true, "kinetic_energy": "O 100%", "motion": "stretches Ru–O and Ni–O"}]}, "ground_state": {"method": "r²SCAN+U", "program": "dft", "energy_above_hull_meV_per_atom": 0, "magnetic_order": "ferrimagnetic"}, "notes_on_the_results": {"notes": ["In r²SCAN+U the gap is under 0.3 eV, so the crystal was relaxed again in PBEsol+U, with a U of 6.2 eV on Ni and 3.5 eV on Ru. These results are for that crystal, and the structure that is given is the one from which it began. The new cell is 1.2% smaller, and its gap on the k-mesh is 0.97 eV.", "The second strongest line, at 545 cm⁻¹, is 84% as strong as the strongest, so a small error could make them change places.", "The Born charges, as means over directions and each element's atoms, are 4.38 for La, 2.54 for Ni, 4.13 for Ru and −2.57 for O. A line's dipole needn't follow from the mean Born charges, since their principal values run from −3.72 to −1.73 for O.", "The remaining notes are on the crystal's structure and ground state.", "Against the structure on which the magnetic orders were first compared, the lowest one's relaxation shifts atoms by up to 0.05 Å.", "The crystal has moments on Ru, which has no U, and in our tests on such compounds so narrow a gap in r²SCAN+U was typically a seventh of HSE06's.", "The ground state leaves out spin–orbit coupling, which is strong on Ru, and can change or remove the moments, and with them the order and any gap."]}, "run_times": {"this_property": ["PBEsol+U single point, 4 runs (20 atoms, spin-polarised): from 13 s (24 k-points, light settings) to 20 s (36 k-points) on 4 vCPUs (AMD EPYC), summing to 67 s.", "PBEsol+U single point, 2 runs (20 atoms, spin-polarised): 20 s (150 k-points) and 33 s (192 k-points) on 16 vCPUs (AMD EPYC).", "PBEsol+U search for the lowest filling of the orbitals, 2 runs (20 atoms, 12 k-points, spin-polarised, light settings): 13 s to 2.3 min each on 4 vCPUs (AMD EPYC).", "PBEsol+U relaxation, 2 runs (20 atoms, spin-polarised): 15 s (72 k-points, 2 steps) and 21 s (36 k-points, 7 steps) on 16 vCPUs (AMD EPYC).", "PBEsol+U single point with band energies, 3 runs (20 atoms, 150 k-points, spin-polarised): from 18 s (bands at 20 k-points) to 63 s (bands at 165 k-points) on 16 vCPUs (AMD EPYC), summing to 99 s.", "PBEsol+U DFPT Γ-point phonons, permittivity and Born charges with their ground state (20 atoms, 96 k-points, 384-point k-mesh for the field's response in a reduced basis, spin-polarised): 47 min on 16 vCPUs (AMD EPYC).", "Together these used 14 vCPU-hours."]}}